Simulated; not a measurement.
{"formula": "SrSc2(SeO3)4", "space_group": "P-1", "property": "point defect", "of": {"defect": "Mg on Sc's site", "site": ["Sc", "1b", 0, 0, 0.5]}, "method": {"name": "r²SCAN supercell at one k-point, searched from several starting structures in PBEsol, relaxed in VASP, given its energies by single points in our DFT code, corrected for its size, and set against HSE06's band edges", "program": "VASP 6.6.1 for the supercells' structures, with our DFT code for their energies, our DFT code for the band edges and the permittivity, and pydefect 0.10.1 for the correction", "known_error": "Twenty-four acceptors' levels were 0.26 eV from measured ones on average, and mostly too deep; formation energies were 0.5 eV off for Schottky and Frenkel pairs, nearly all in halides, and a like calculation of neutral oxygen vacancies was 0.8 eV off. All those tests but the oxygen vacancies' had VASP's energies for the supercells, and not our DFT code's. The cells weren't relaxed again in our DFT code, which would usually change the energies only slightly."}, "notes": ["Charges from +1 to −1 were calculated, in a supercell of 76 atoms whose images lie 10.6 Å apart. There, at one mean-value k-point, away from Γ, VASP relaxed eleven defect structures with PBEsol, and then, with r²SCAN, the best at each charge that the defect held. A relaxation stops, often at its first step in the second functional, once it is predicted to gain under 4 meV more in the first or 8 meV in the second, and that gain is counted. One that runs out of steps may have up to 50 meV left. The size correction (after Kumagai and Oba) uses a static permittivity of 9 to 46 by axis. Of two sites it is on the one that is lowest at a charge of −1, by 0.08 eV in PBEsol. Its other charges were started only there, and on another site its levels may differ.", "The remaining notes are on the crystal's structure and ground state.", "The gap in r²SCAN is typically 20 to 30% too narrow, by our tests."], "caution": "Some of these results are doubtful; see the notes after them.", "structure": {"cell": {"a": 5.323, "b": 7.026, "c": 7.769, "alpha": 85.86, "beta": 89.14, "gamma": 84.6}, "sites": [["Sr", "1a", 0, 0, 0], ["Sc", "1b", 0, 0, 0.5], ["Sc", "1e", 0.5, 0.5, 0], ["Se", "2i", 0.0111, 0.5472, 0.7337], ["Se", "2i", 0.478, 0.1924, 0.6921], ["O", "2i", 0.023, 0.7098, 0.5642], ["O", "2i", 0.1489, 0.6528, 0.8983], ["O", "2i", 0.2365, 0.9385, 0.2835], ["O", "2i", 0.2837, 0.0168, 0.6795], ["O", "2i", 0.3016, 0.4285, 0.2198], ["O", "2i", 0.4161, 0.2388, 0.9029]], "relaxed_in": "r²SCAN", "starting_structure": "a guess, made by putting other elements into another crystal's structure, and relaxing or resizing it with learned potentials"}, "values": {"host_band_gap_eV": 5.63, "stable_charges": [-1], "further_charges_may_be_stable": true, "transition_levels": [], "formation_energy_with_fermi_level_at_valence_band_top_eV": {"-1": 2.39}, "formation_energy_with_fermi_level_in_mid_gap_eV": -0.43, "growth_for_these_energies": {"favours_the_defect": "most", "chemical_potentials_from_elements_at_0_K_eV": {"Mg": -5.49, "Sc": -8.36}, "in_equilibrium_with": ["O₂ gas at 1000 K and 1 bar", "solid Sc₂(SeO₃)₃ from the Materials Project", "solid MgSeO₃ (structure by analogy)", "solid MgSe₂O₅ from the Materials Project"]}}, "ground_state": {"method": "r²SCAN", "program": "our DFT code", "energy_above_hull_meV_per_atom": 2, "magnetic_order": "none"}, "notes_on_the_results": {"notes": ["Aligned by the mean electrostatic potential, HSE06's valence-band top lies 0.58 eV below r²SCAN's, and its conduction-band bottom 0.51 eV above r²SCAN's, whose gap is 4.54 eV with the supercell's settings. Unless it is said below, a deep level stays put while those edges move, so its depth changes by that edge's shift.", "The formation energies and levels are from single points in our DFT code with r²SCAN, at the same k-point, on the structures that VASP relaxed: the perfect cell's and the defect's at charges of +1, 0 and −1, and also as the trapped hole distorts it. The elements' energies are our DFT code's too, as the chemical potentials are. The structures, the spins, the orbitals that decide which states count and the relaxation that follows a capture are VASP's. So are r²SCAN's own gap and band edges above, and the energy by which the perfect crystal traps a carrier, which therefore compares only roughly with the energies here.", "It isn't known whether the defect can turn positive.", "At a charge of −1, it has 6 O at 2.04 to 2.13 Å, where Sc had 6 O at 2.06 to 2.13 Å. At a charge of 0 the defect has the localised hole. 67% of its orbital is on one O, with 21% on another O nearby. The first O's bond to Se, of 1.67 Å, lengthens by 0.08 Å, and its bond to Mg, of 2.04 Å, lengthens by 0.12 Å.", "At a charge of +1 it or the atoms near it can rearrange, but the best such structure that was found misses being stable by 0.19 eV where it comes nearest: it has 5 O at 1.93 to 2.09 Å, where Sc had 6 O at 2.06 to 2.13 Å (of which 1 O is now 2.75 Å away), and lies 0.3 Å off the site, and one O atom has moved 1.6 Å off its site, and two O have formed a bond of 1.47 Å.", "These energies put the crystal 2 meV per atom above its competing phases of other formulas, which is within the functional's error, so it is taken as level with them, which narrows the chemical potentials' range or fixes them.", "The following capture's numbers are only for information, and aren't settled, since the energy of one of its two charges isn't. At a charge of 0 the defect can capture an electron from the conduction-band bottom, which frees 4.77 eV. The atoms then move, by 3.1 amu^½ Å in mass-weighted distance, and give 1.35 eV to phonons, so the emission peaks at 3.42 eV. Of that relaxation, 0.38 eV is the correction for the cell's size, mostly for the ions' polarisation beyond it. The motion and its forces are only those within the cell. By the forces that set off that motion, the phonons' mean energy is 61 meV, and so the Huang–Rhys factor is 22. That makes the band 0.68 eV wide at half its height in the cold, and 0.74 eV at 300 K. The two states' parabolas cross 2.2 eV up, which is the classical barrier to capture without light. Any error in HSE06's gap passes into these energies.", "A hole traps itself beside it by 0.86 eV, and in the perfect crystal by 0.83 eV, both by VASP, so the defect hardly binds it, and the energy and levels at a charge of 0 aren't counted.", "These numbers aren't settled, and are only for information. With the Fermi level at the valence-band top, the formation energy came out at 1.72 eV at a charge of +1 and 1.53 eV at 0. A localised carrier's energy is from an orbital of the distorted cell without it, and moves with its band edge from r²SCAN to HSE06. Counted from the valence-band top, the runs put the level (0/−1) at 0.86 eV.", "O₂ is taken as no richer than at 1000 K and 1 bar, and all else is at 0 K. With the Fermi level less than 3.24 eV below the conduction-band bottom its energy is below zero, so it would form until it had pushed the Fermi level back.", "Only the nearest neighbours are listed, so longer bonds may be left out. HSE06 often makes so wide a gap too narrow, by a few tenths of an eV or, in the widest, by over 2 eV, so levels may lie further from one edge or both than is given, and one just inside the true gap may be missed. The edges' error also passes into the formation energies of charged states, and of those with a shallow or localised carrier."]}, "run_times": {"this_property": ["Our DFT code, r²SCAN single point (19 atoms, 36 k-points): 10 s on 4 vCPUs (Intel Xeon).", "Our DFT code, HSE06 single point with band energies (19 atoms, 24 k-points, bands at 4 k-points): 1.9 min on 16 vCPUs (AMD EPYC).", "Our DFT code, r²SCAN single point with band energies (19 atoms, 64 k-points, bands at 4 k-points): 9 s on 16 vCPUs (AMD EPYC).", "Our DFT code, r²SCAN DFPT Γ-point phonons, permittivity and Born charges with their ground state (19 atoms, 36 k-points, further k-points of its own for the field's response): 46 s on 16 vCPUs (AMD EPYC).", "pydefect, finite-size charge corrections, 20 runs: 2 to 5 s each on 4 vCPUs, summing to 75 s.", "Our DFT code, r²SCAN single point, 5 runs (76 atoms, 1 k-point): from 68 s (charged cell) to 2.6 min (spin-polarised) on 4 vCPUs (Intel Xeon), summing to 7.9 min.", "Our DFT code, r²SCAN single point with band energies (19 atoms, 64 k-points, bands at 14 k-points): 28 s on 4 vCPUs (Intel Xeon).", "Its runs, timed or not, include those on the perfect crystal, and any on an element, but not those behind its hull of competing phases."]}}